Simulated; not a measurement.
{"formula": "Li2PbUBr8", "space_group": "P-1", "property": "effective masses", "method": {"name": "r²SCAN+U without spin–orbit coupling or phonons, as the bare bands' conductivity masses, averaged over each edge's carriers at 300 K", "program": "The DFT code and BoltzTraP2 26.3.1", "known_error": "We have no test on magnets or on bands as narrow as its electrons', whose masses depend strongly on the functional and the U, and whose real carriers often hop as small polarons."}, "notes": ["A carrier's mass is the harmonic mean over directions.", "The distance to the next band is the least at one k-point, among the states within 0.1 eV of the edge.", "A density-of-states mass is that of one band with both spins which would hold as many carriers.", "The moments are held in their order, which a real crystal may have lost at 300 K. Another order, even of nearly the same energy, can halve or double a heavy mass.", "Values are capped at 50 mₑ. A heavier mass is only rough, and the interpolation's noise can make it far too light.", "These masses can depend strongly on the U, and with the same U two codes differed by a quarter in one of our tests. Real carriers in such a crystal may hop as small polarons, which are left out.", "In reality an actinide's 5f bands are much changed by spin–orbit coupling and by correlation, which are left out, so the figures for any edge that is made of them are only a rough guide.", "Coordinates of k are in the reciprocal axes of the conventional cell.", "The remaining notes are on the crystal's structure and ground state.", "The ground state's moments on uranium are the spins alone, without the orbital moments that spin–orbit coupling brings. The real moments on uranium, and their order, may be quite different, or they may vanish.", "In our tests on UO₂, CeO₂ and CeF₃, the gap in r²SCAN+U was about 1 to 3 eV too narrow (against the measured gaps in Chen and Kaltsoyannis, J. Phys. Chem. C 126, 11426, 2022; Lukens et al., Chemical Science, 2023; and Itoh et al., Journal of Luminescence, 2009).", "r²SCAN+U can choose the wrong magnetic order, or give one to a crystal that really has none."], "caution": "Some of these results are doubtful; see the notes after them.", "values": {"electron_mass_mₑ": 30, "electron_masses_by_direction_mₑ": {"at 3° from c": 13, "at 5° from the normal to the ac plane": "over 50", "at 4° from a": "over 50"}, "electron_density_of_states_mass_mₑ": 9.3, "effective_density_of_conduction_states_at_300_K_per_cm3": 7.1e+20, "conduction_bottom_at": "Γ", "distance_to_the_next_conduction_band_of_its_spin_eV": 0.3, "distance_to_the_conduction_bottom_of_the_other_spin_eV": 1.05, "hole_mass_mₑ": 2.2, "hole_masses_by_direction_mₑ": {"at 7° from c": 1.1, "at 19° from a": 3.6, "at 17° from the normal to the ac plane": 5.9}, "hole_density_of_states_mass_mₑ": 1.5, "effective_density_of_valence_states_at_300_K_per_cm3": 4.4e+19, "valence_top_at": "zone-boundary point k = (0, 0, 0.5)", "distance_to_the_next_valence_band_of_its_spin_eV": 0.11, "distance_to_the_valence_top_of_the_other_spin_eV": 0.21}, "structure": {"cell": {"a": 6.908, "b": 7.071, "c": 8.829, "alpha": 72.39, "beta": 90.02, "gamma": 78.34}, "sites": [["Li", "2i", 0.4553, 0.354, 0.1717], ["Pb", "1a", 0, 0, 0], ["U", "1b", 0, 0, 0.5], ["Br", "2i", 0.1059, 0.255, 0.2047], ["Br", "2i", 0.1199, 0.2301, 0.6734], ["Br", "2i", 0.3719, 0.7528, 0.5498], ["Br", "2i", 0.4053, 0.7342, 0.0651]], "relaxed_in": "r²SCAN+U (U = 1 eV on uranium)", "starting_structure": "a calculated one from the Alexandria database"}, "ground_state": {"method": "r²SCAN+U", "program": "dft", "energy_above_hull_meV_per_atom": 27, "magnetic_order": "ferromagnetic", "kind_of_order_is_decided_in_this_method": false}, "notes_on_the_results": {"notes": ["Electrons, whose edge lies at Γ: 12.7 mₑ at 3° from c, 77 at 5° from the normal to the ac plane and 140 at 4° from a, with a harmonic mean of 30.3. Their density-of-states mass, that of one band with both spins which would hold as many carriers as all their valleys do, is 9.31 mₑ. At the edge's own wavevector, the next band of its spin lies 0.44 eV higher. Among the states within 0.1 eV of the edge, that vertical distance falls to about 0.30 eV. The other spin's edge lies about 1.05 eV higher.", "The gap of these bands, 1.59 eV, is well under HSE06's, 2.74, so their edges may be other states than the real ones, or have other shapes.", "The remaining notes are on the crystal's structure and ground state.", "The magnetic order is undecided, since the lowest states are too close to rank with confidence.", "The gap depends on the order: in r²SCAN+U and on the same k-points, another state, with opposed spins and no net moment, has a gap that is 0.08 eV wider."]}, "run_times": {"this_property": ["r²SCAN+U single point with band energies, 5 runs (12 atoms, 120 k-points, spin-polarised): from 42 s (bands at 167 k-points) to 3.0 min (bands at 320 k-points) on 16 vCPUs, summing to 6.7 min.", "BoltzTraP2, band interpolation and Boltzmann transport (12 atoms, 7 bands, 502 irreducible k-points): 6 s on 4 vCPUs (AMD EPYC).", "Together these used 1.8 vCPU-hours."]}}